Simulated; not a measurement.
{"formula": "Sb2(SO4)3", "space_group": "P2_1/c", "property": "point defect", "of": {"defect": "Cl on O's site", "site": ["O", "4e", 0.0948, 0.5537, 0.2387]}, "method": {"name": "HSE06 supercell at one k-point, with the atoms held where r²SCAN left them after a search in PBEsol, and corrected for its size", "program": "VASP 6.6.1, with our DFT code for the band gap and the permittivities, and pydefect 0.10.1 for the correction"}, "notes": ["Only the nearest neighbours are listed, so longer bonds may be left out.", "The remaining notes are on the crystal's structure and ground state.", "The gap in r²SCAN is typically 20 to 30% too narrow, by our tests.", "With spin–orbit coupling a gap in r²SCAN is usually too narrow, so it needn't be nearer the real one than the gap without."], "caution": "Some of these results are doubtful; see the notes after them.", "structure": {"cell": {"a": 13.169, "b": 4.822, "c": 17.804, "beta": 126.43}, "sites": [["Sb", "4e", 0.1223, 0.1969, 0.4429], ["Sb", "4e", 0.3487, 0.0552, 0.7793], ["S", "4e", 0.1625, 0.6297, 0.6091], ["S", "4e", 0.1779, 0.6759, 0.3306], ["S", "4e", 0.4419, 0.0574, 0.6123], ["O", "4e", 0.0524, 0.5058, 0.5981], ["O", "4e", 0.0948, 0.5537, 0.2387], ["O", "4e", 0.1551, 0.5606, 0.3989], ["O", "4e", 0.1361, 0.5912, 0.0705], ["O", "4e", 0.1702, 0.5248, 0.8338], ["O", "4e", 0.2072, 0.057, 0.0666], ["O", "4e", 0.2712, 0.641, 0.7112], ["O", "4e", 0.3128, 0.5882, 0.3714], ["O", "4e", 0.3184, 0.0663, 0.5193], ["O", "4e", 0.4339, 0.5474, 0.1851], ["O", "4e", 0.4701, 0.1115, 0.3938], ["O", "4e", 0.4849, 0.1422, 0.1313]], "relaxed_in": "r²SCAN", "starting_structure": "a calculated one from the Open Quantum Materials Database"}, "values": {"host_band_gap_eV": 5.58, "stable_charges": [1, -1], "transition_levels": [{"charges": "+1/-1", "above_valence_band_eV": 2.77, "below_conduction_band_eV": 2.81}]}, "ground_state": {"method": "r²SCAN", "program": "our DFT code", "energy_above_hull_meV_per_atom": 0, "magnetic_order": "none"}, "notes_on_the_results": {"notes": ["Charges from +1 to −1 were calculated, in a supercell of 136 atoms whose images lie 9.6 Å apart. There, at one mean-value k-point, away from Γ, VASP relaxed 13 defect structures with PBEsol, and then, with r²SCAN, the best at each charge that the defect held. A relaxation stops, often at its first step in the second functional, once it is predicted to gain under 4 meV more in the first or 8 meV in the second, and that gain is counted. One that runs out of steps may have up to 50 meV left. The size correction (after Kumagai and Oba) uses a static permittivity of 17 to 26 by axis. Of three sites it is on the one that is lowest at a charge of +1, by 0.13 and 0.46 eV in PBEsol. Its other charges were started only there, and on another site its levels may differ. Of the twelve sites that O has, only three were calculated.", "VASP then ran HSE06 on four of the defect's structures and on the perfect cell, with the atoms held. Those are the states that were stable in r²SCAN or might become so, and the hybrid hasn't tested any other charge. The valence-band top is the perfect cell's highest level, moved by r²SCAN's step from its k-point to the true top, and the gap of 5.6 eV is HSE06's by our DFT code. These values leave out spin–orbit coupling, which narrows the ground state's gap by 0.11 eV.", "As the Fermi level rises through the gap, the defect's charge goes from +1 to −1. (+1/−1) lies 2.77 eV above the valence-band top and 2.81 eV below the conduction-band bottom. It takes more than one electron at once (negative U), and there the charge 0 lies 0.77 eV higher.", "Counting from the valence-band top, the study from r²SCAN's energies, in the same gap, has (+1/−1) at 2.65 eV.", "At a charge of +1, it has 1 S at 2.03 Å, where O had 1 S at 1.45 Å, and lies 0.6 Å off the site. At a charge of −1, it has 2 Sb at 2.59 to 2.70 Å and 9 O at 2.87 to 3.15 Å, where O had 1 S at 1.45 Å and 6 O at 2.41 to 3.10 Å (of which 1 S is now 3.37 Å away), and lies 0.8 Å off the site, and one S atom has moved 1.4 Å away from the defect's site.", "HSE06 often makes so wide a gap too narrow, by a few tenths of an eV or, in the widest, by over 2 eV, so levels may lie further from one edge or both than is given, and one just inside the true gap may be missed.", "The remaining notes are on the crystal's structure and ground state.", "The ground state's band edges weren't searched for again with spin–orbit coupling, so its gap with that may be too wide."], "on_the_method": {"known_error": "Twenty donors' levels were 0.13 eV from measured ones on average, but the eight deeper than 0.1 eV were 0.3 off and the worst 1.2."}}, "run_times": {"this_property": ["Our DFT code, r²SCAN single point (68 atoms, 12 k-points): 13 s on 16 vCPUs (AMD EPYC).", "Our DFT code, HSE06 single point with band energies (68 atoms, 8 k-points, bands at 1 k-point): 5.2 min on 32 vCPUs (AMD EPYC).", "Our DFT code, r²SCAN single point with band energies (68 atoms, 30 k-points, bands at 4 k-points): 21 s on 16 vCPUs (AMD EPYC).", "Our DFT code, r²SCAN DFPT Γ-point phonons, permittivity and Born charges with their ground state (68 atoms, 12 k-points, further k-points of its own for the field's response): 7.2 min on 16 vCPUs (AMD EPYC).", "pydefect, finite-size charge corrections, 18 runs: 2 to 4 s each on 4 vCPUs, summing to 50 s.", "Its runs, timed or not, include those on the perfect crystal, and the semilocal search for the defect's structures."]}}